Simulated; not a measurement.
{"series": "Exchange of hydroxide, oxide or water for C₂H₂O₄, to give M(III) with 1 × oxalate, at a net charge of 0", "what_changes": "the element M", "about": "These values are gathered from the members' own records, and the series may have further members that aren't given here. A pair of members is compared in the methods that have both. The methods disagree on it if two put it in opposite orders, each by more than any stated margin, and it's otherwise too close to tell if one is within that margin. Signs are counted likewise. A percentage is null where the mean size is within the margin. Agreement between methods doesn't show that they're right.", "quantities": [{"quantity": "log₁₀ K of exchange, with 12 outer waters", "methods_and_checks": ["Single points in def2-TZVPD and SMD water, with any CCSD(T) in a local approximation (DLPNO) and near its basis limit, on B3LYP-D4's structures and vibrations of the lowest forms that a learned potential proposed, at 25 °C. Any CCSD(T) has ωB97M-V's outer waters. All methods share their arrangements, which scatter by about 6 kJ/mol a solute, so small differences between members may be chance. We found too few measured constants of this sort to check it. As a rough guide, this is the check of our binding constants. Against 553 binding constants that were measured, or follow from measured constants, ωB97M-V's values with 12 outer waters were 2.5 powers of ten off on average (50% of their mean size), with a mean error of +1.8."], "members": [{"member": "B", "note": "[B(OH)₃] + C₂H₂O₄ ⇌ [B(C₂O₄)(OH)(H₂O)] + H₂O. Its record lists a doubt.", "ωB97M-V": 1.0, "PBE0-D3(BJ)": 2.4, "r²SCAN-D4": 1.1, "CCSD(T)": 1.3}, {"member": "As", "note": "[As(OH)₃] + C₂H₂O₄ ⇌ [As(C₂O₄)(OH)(H₂O)] + H₂O. Its record lists a doubt.", "ωB97M-V": -3.1, "PBE0-D3(BJ)": -4.5, "r²SCAN-D4": -4.5}, {"member": "Sb", "note": "[Sb(OH)₃] + C₂H₂O₄ ⇌ [Sb(C₂O₄)(OH)(H₂O)] + H₂O.", "ωB97M-V": 6.9, "PBE0-D3(BJ)": 5.6, "r²SCAN-D4": 5.5, "CCSD(T)": 6.3}], "agreement": {"margin": 0.5, "all methods": {"on_each_member's_sign": {"agree": 3, "disagree": 0}, "on_each_pair's_order": {"agree": 3, "disagree": 0}}, "PBE0-D3(BJ) against ωB97M-V": {"on_each_member's_sign": {"agree": 3, "disagree": 0}, "on_each_pair's_order": {"agree": 3, "disagree": 0}, "mean_difference": -0.433, "mean_absolute_difference_as_percent_of_the_mean_size": 37.3, "mean_absolute_difference_in_changes_between_members_as_percent_of_their_mean_size": 28.0}, "r²SCAN-D4 against ωB97M-V": {"on_each_member's_sign": {"agree": 3, "disagree": 0}, "on_each_pair's_order": {"agree": 3, "disagree": 0}, "mean_difference": -0.9, "mean_absolute_difference_as_percent_of_the_mean_size": 26.4, "mean_absolute_difference_in_changes_between_members_as_percent_of_their_mean_size": 15.0}, "CCSD(T) against ωB97M-V": {"on_each_member's_sign": {"agree": 2, "disagree": 0}, "on_each_pair's_order": {"agree": 1, "disagree": 0}, "mean_difference": -0.15, "mean_absolute_difference_as_percent_of_the_mean_size": 11.4, "mean_absolute_difference_in_changes_between_members_as_percent_of_their_mean_size": 15.3}}}, {"quantity": "log₁₀ K of exchange, with no outer waters", "methods_and_checks": ["Single points in def2-TZVPD and SMD water, with any CCSD(T) in a local approximation (DLPNO) and near its basis limit, on B3LYP-D4's structures and vibrations of the lowest forms that a learned potential proposed, at 25 °C. Each species' form was chosen by ωB97M-V, allowing for outer waters, and so needn't be its lowest without them, or in another method. We found too few measured constants of this sort to check it. As a rough guide, this is the check of our binding constants. Against 553 binding constants that were measured, or follow from measured constants, ωB97M-V's values with no outer waters were 9.3 powers of ten off on average (185% of their mean size), with a mean error of +9.3."]}, {"quantity": "the product's shortest bond from the centre to that ligand, in Å", "methods_and_checks": ["B3LYP-D4 in C-PCM water, with no outer waters. Each species' form was chosen by ωB97M-V, allowing for outer waters, and so needn't be its lowest without them, or in another method."], "members": [{"member": "B", "note": "In [B(C₂O₄)(OH)(H₂O)].", "B3LYP-D4": 1.483}, {"member": "As", "note": "In [As(C₂O₄)(OH)].", "B3LYP-D4": 1.895}, {"member": "Sb", "note": "In [Sb(C₂O₄)(OH)(H₂O)].", "B3LYP-D4": 2.111}]}]}